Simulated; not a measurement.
{"film": "amorphous In–Ga–Zn oxide (In:Ga:Zn = 2:1:1)", "defect": "one added H", "method": "Plane-wave PAW DFT in VASP 6.6.1, with the potentials In_d, Ga_d_GW, Zn, O and H, at 450 eV, in a periodic amorphous cell of about 72 metal atoms, made self-consistent at the one k-point (¼, ¼, ¼). Each run begins with a rough one in PBEsol, which in a charged cell gives a BRMIX warning, as it starts from neutral atoms. Every run is a single point at a structure that r²SCAN relaxed in our DFT code, in a cell that a learned potential had quenched. A defect's structure is a minimum from a search about one site. It needn't be the lowest there, nor its charge the stable one. The cell has one defect for about 100 O, and a uniform background cancels any charge. Its O are matched to the perfect film's by the least movement, which also names any vacant site, and a distance from the defect is from the nearest of that site and its H. r²SCAN and LAK are meta-GGAs, and HSE06 is a screened hybrid. A shift is a core electron's binding energy, as XPS sees it, less its element's mean in the perfect cell. An initial-state shift has no hole, and is that of the depth of r²SCAN's 1s level, for the metals too. A shift with the hole comes from the cost in total energy of taking an electron from one atom's O 1s, In 3d, Ga 2p or Zn 2p shell and out of the cell, while the valence electrons relax, without spin, and the atoms and the other core electrons are held. That cost less the 1s level's depth is set against its mean over eight O, or two atoms of that metal, drawn at random from the perfect cell, and the difference is added to the initial-state shift. A defect's cell is aligned with the perfect one on the levels of the half of the atoms that lie furthest from the defect. The atoms described are any hydroxyl's O, the nearest metal to any H on metal and, where electrons are trapped, the nearby metal or pair of metals whose spheres gain most s electrons in r²SCAN. Beside an H, those must also match the metals that hold the electrons in our DFT code. If that leaves no O or no metal, the most changed one is added, which is that within 4 Å whose 1s level the defect moves most, up or down. In, Ga and Zn count as bonded to O within 2.65, 2.35 and 2.5 Å, and to H within 2.45, 2.2 and 2.25, and H to O within 1.3.", "film's_making": "The film is modelled by 8 cubic, periodic and stoichiometric cells of 171 atoms, with no surface and no hydrogen of their own. A learned potential cooled each from a melt, at 10 K/ps from 1,900 to 700 K, at no pressure. r²SCAN relaxed the cells to zero pressure, though a cube keeps a shear stress of about 1 GPa, and aged them: it put a vacancy (neutral, and +2) or a proton at each O, or a hydride beside each metal atom, relaxed, undid that and relaxed again, and kept any form that was over 0.04 eV lower with no O–O or metal–metal bond. A wider search can still find lower ones. A sputtered or ALD film isn't made so, and its structure may differ.", "known_errors": "An initial-state shift can have the wrong sign beside a defect: in our first 450 or so defects, r²SCAN's hole added 0.4 to 1.0 eV at a hydroxyl, and took 0.3 to 1.0 eV from a metal with trapped electrons, 0.2 ± 0.1 from a hydride's metal and 0.1 ± 0.2 from an O beside a vacancy. Beside a charged defect that was alone, with no free carriers, the shifts would be roughly 0.2 eV higher for each positive charge and lower for each negative one, which can be 100% of them, and that isn't added. The few drawn atoms leave the zero of the shifts with a hole unsure by about 0.04 eV, or 8% of a shift of 0.5 eV. In five defects' cells, a cutoff of 600 eV or four k-points moved r²SCAN's shifts by at most 0.01 eV, or 2% of their mean size. Between gases, such shifts were within about 5% of those of PySCF with all electrons, though each metal had only two or three gases. No larger cell was tried, and no second code has repeated a film.", "lab_check": "Against hydroxyls' measured O 1s shifts in eight crystalline hydroxides and oxyhydroxides, r²SCAN's were 14% (0.16 eV) off on average, mostly too small, which passes our bar of 25%. LAK's and HSE06's were 12% off. In amorphous InGaZnO₄, ZnGa₂O₄ and ZnAl₂O₄, seven separations of O 1s from a metal's line, less the same in that metal's own oxide, were 92% (0.23 eV) off in r²SCAN, which misses that bar, though the sources themselves scatter by 0.1 to 0.3 eV. The shifts of metal–metal bonds in GaSe and InSe had the right sign and were 33% too small, but are too few for a test. No shift at a vacancy or a hydride was checked.", "series": "XPS shifts: added H atoms in amorphous In–Ga–Zn oxide (In:Ga:Zn = 2:1:1)", "cell": {"name": "cell 8, site 147", "atoms_with_no_defect": "In36 Ga18 Zn18 O99", "side_Å": 12.94, "film's_density_g/cm³": 6.1}, "charge": "+1", "hydrogen_is": "a hydroxyl", "atoms_within_4_Å_of_the_defect_or_described_below,_by_their_numbers_in_this_cell,_xyz_in_Å": "H 171: 0.00 0.00 0.00; O 121: 0.67 0.43 0.54; O 147: -2.01 0.58 0.32; O 91: -0.62 -2.10 0.72; In 18: 2.10 0.77 -1.00; In 28: 1.27 -1.14 1.83; Ga 47: -2.15 -1.28 -0.03; Ga 45: -1.18 1.31 1.84; O 169: -1.16 -1.44 -1.77; O 105: 0.34 1.62 -2.01; O 159: 1.50 -0.98 -2.05; In 14: -1.57 2.16 -1.08; O 110: -0.26 0.24 2.99; O 74: -0.75 2.90 0.86; In 4: 0.64 -2.81 -1.20; O 165: 2.07 -2.40 0.38; In 32: -0.16 -0.08 -3.20; O 114: 2.48 2.66 0.05; O 115: 3.78 0.06 0.19; O 129: 2.50 0.29 2.95; O 156: -2.80 1.29 -2.52", "atoms": [{"line": "O 1s of atom 121", "is": "a hydroxyl's O", "neighbours_(and_how_many_O_each_metal_has)": "In at 2.12 Å (6 O), In at 2.12 Å (6 O); H at 0.966 Å", "from_the_defect_Å": 0.97, "in_the_perfect_film": "Ga at 1.90 Å (5 O), In at 2.05 Å (6 O), In at 2.07 Å (6 O)", "moved_from_there_Å": 0.28, "initial-state_shift_in_r²SCAN_eV": 0.91, "of_which_the_change_from_the_perfect_film_eV": 1.37, "shift_with_the_hole_eV": {"r²SCAN": 1.69, "LAK": 1.85, "HSE06": 1.7}}, {"line": "Ga 2p of atom 45", "is": "the most changed metal within 4 Å", "neighbours": "O at 1.82, 1.88, 1.91 and 1.94 Å; nearest metal Zn at 2.89 Å", "from_the_defect_Å": 2.55, "in_the_perfect_film": "O at 1.82, 1.86, 1.90, 1.93 and 2.31 Å; nearest metal In at 2.97 Å", "moved_from_there_Å": 0.42, "initial-state_shift_in_r²SCAN_eV": 0.85, "of_which_the_change_from_the_perfect_film_eV": 0.42, "shift_with_the_hole_eV": {"r²SCAN": 0.78, "LAK": 0.84, "HSE06": 0.82}}], "other_atoms_within_4_Å": {"columns": "the atom (and its neighbours), its distance from the defect in Å, its initial-state shift in r²SCAN, and the change in that from the perfect film, in eV", "rows": ["O 147 (InGa2Zn) 2.12 0.75 0.14", "O 91 (In2Ga2) 2.31 0.46 0.04", "In 18 (6 O) 2.45 -0.38 0.13", "In 28 (6 O) 2.50 0.04 0.16", "Ga 47 (5 O) 2.50 0.42 0.11", "O 169 (In3Ga) 2.56 0.19 0.06", "O 105 (In4) 2.60 0.00 0.01", "O 159 (In4) 2.72 -0.09 0.06", "In 14 (6 O) 2.88 0.37 0.12", "O 110 (In3Ga) 3.01 0.42 0.27", "O 74 (In3Ga) 3.11 1.25 0.17", "In 4 (6 O) 3.12 0.29 0.07", "O 165 (In3) 3.19 -0.38 0.06", "In 32 (6 O) 3.20 0.30 0.01", "O 114 (In3Zn) 3.64 0.03 0.15", "O 115 (In3Ga) 3.79 0.16 0.09", "O 129 (In3Ga) 3.88 0.32 0.19", "O 156 (In3) 3.98 -0.05 0.05"]}, "initial-state_shifts_in_r²SCAN_of_the_cell's_98_O_other_than_a_hydroxyl's": {"mean_change_from_the_perfect_film_of_the_12_within_4_Å_eV": 0.11, "greatest_eV": {"here": 1.25, "at_the_same_sites_in_the_perfect_film": 1.08}, "number_over_+0.8_eV": {"here": 4, "at_the_same_sites_in_the_perfect_film": 3}}, "rough_addition_to_the_shifts_beside_the_defect_if_it_were_alone,_with_no_background_or_free_carriers,_as_a_point_charge_in_the_film's_calculated_static_permittivity_eV": 0.19, "mean_seconds_for_one_hole_on_16_vCPUs,_with_the_last_two_starting_from_r²SCAN's_orbitals": {"the start in PBEsol": 196, "r²SCAN": 338, "LAK": 466, "HSE06": 2227}, "run_times": ["r²SCAN ground state, with core levels and field gradients, in VASP, 2 runs (171 to 172 atoms): 560 to 1,074 s each on 16 vCPUs (Intel Xeon).", "single points with a core hole in r²SCAN, then LAK, then HSE06, in VASP, 2 runs (172 atoms): 2,838 to 3,622 s each on 16 vCPUs (AMD EPYC, Intel Xeon).", "LAK ground state, with core levels and field gradients, in VASP (172 atoms): 707 s on 16 vCPUs (AMD EPYC).", "HSE06 ground state, with core levels and field gradients, in VASP (172 atoms): 3,320 s on 16 vCPUs (Intel Xeon)."]}